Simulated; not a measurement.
{"formula": "Cu6ScO8I", "space_group": "Fm-3m", "property": "band gap", "method": {"name": "HSE06, without phonons or spin–orbit coupling", "program": "dft", "known_error": "In our tests HSE06 and r²SCAN disagreed on which magnets are half-metals, as on Co₂MnSi and Co₂FeSi, and we have no test of one spin's gap against measurement."}, "notes": ["HSE06 exaggerates a metal's splitting of the spins, and can make a half-metal of one that really has no such gap, or no moments.", "The calculation keeps the crystal's symmetry, so it could miss a gap that needs orbitals or charges to order, or atoms to pair.", "The remaining notes are on the crystal's structure and ground state.", "Without a U, r²SCAN can turn an insulating oxide or halide with moments into a metal.", "r²SCAN can give a metal moments that are too large, or that the real one lacks, and can choose the wrong order."], "structure": {"cell": {"a": 9.118}, "sites": [["Cu", "24d", 0, 0.25, 0.25], ["Sc", "4a", 0, 0, 0], ["I", "4b", 0.5, 0.5, 0.5], ["O", "32f", 0.1407, 0.1407, 0.1407]], "relaxed_in": "r²SCAN", "starting_structure": "a calculated one, made by putting other elements into a structure from the Materials Project or the Crystallography Open Database and relaxing it with the learned potential PET-OMat"}, "values": {"band_gap_eV": 0.0, "gap_of_one_spin_eV": 2.69, "sizes_of_the_largest_moments_within_atomic_spheres_μB": {"Cu": 0.58}}, "ground_state": {"method": "r²SCAN", "program": "dft", "energy_above_hull_meV_per_atom": 0, "band_gap_eV": 0.0, "band_gap_with_spin_orbit_eV": 0.0, "magnetic_order": "ferromagnetic"}, "notes_on_the_results": {"notes": ["It is a half-metal in HSE06: the minority spin has a gap of 2.69 eV, with the Fermi level about 0.8 eV above the gap's lower edge.", "In r²SCAN it is a half-metal too."]}, "run_times": {"this_property": ["HSE06 single point with band energies, 2 runs (16 atoms, 5×5×5 k-mesh, bands at 4 k-points, spin-polarised): 86 s to 2.4 min each on 16 vCPUs (Intel Xeon).", "PBEsol+U single point, 2 runs (16 atoms, 16 k-points, spin-polarised): 6 to 8 s each on 4 vCPUs (Intel Xeon).", "PBEsol+U search for the lowest filling of the orbitals (16 atoms, 16 k-points, spin-polarised, light settings): 88 s on 4 vCPUs (Intel Xeon).", "Together these used 68 vCPU-minutes."]}}